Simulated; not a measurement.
{"formula": "AgGaTeSe", "space_group": "I2_12_12_1", "property": "refractive index and optical absorption", "method": {"name": "r²SCAN+rVV10 by independent particles, moved to HSE06's gap, without excitons, local fields, phonons or spin–orbit coupling", "program": "dft", "known_error": "In our tests on 54 crystals with direct gaps over 1.2 eV, it missed the refractive index measured below the gap by 3% on average, while Abbe numbers were about a quarter too high, and absorption near the edge was often only half the measured."}, "notes": ["If p, d or f levels of Te form a band edge, spin–orbit coupling mixes them, which can shrink the spread between polarisations.", "The onsets share the error of HSE06's gap. In our tests on 80 compounds of Cu or Ag, HSE06 missed the measured gap by 0.35 eV on average, and was usually too narrow.", "The remaining notes are on the crystal's structure and ground state.", "r²SCAN+rVV10 puts Cu's and Ag's filled d levels too high, so such a compound's gap is typically 0.6 to 1.1 eV too narrow, and can close.", "With spin–orbit coupling a gap in r²SCAN+rVV10 is usually too narrow, so it needn't be nearer the real one than the gap without."], "caution": "Some of these results are doubtful; see the notes after them.", "structure": {"cell": {"a": 6.056, "b": 6.284, "c": 11.436}, "sites": [["Ag", "4c", 0, 0.25, 0.1086], ["Ga", "4c", 0, 0.25, 0.6192], ["Te", "4a", 0.7381, 0, 0.25], ["Se", "4b", 0.25, 0.9623, 0]], "relaxed_in": "r²SCAN+rVV10", "starting_structure": "a calculated one from the Materials Project"}, "values": {"refractive_index_at_long_wavelengths": 2.87, "electronic_permittivity": 8.22, "refractive_index_at_589_nm": 3.25, "refractive_index_at_589_nm_by_polarisation": {"along a": 3.25, "along b": 3.29, "along c": 3.2}, "birefringence_at_long_wavelengths": 0.021, "birefringence_at_589_nm": 0.09, "abbe_number": null, "onset_of_direct_absorption_at_1_per_μm_eV": 1.41, "onset_above_band_gap_eV": 0.09, "onset_of_direct_absorption_at_10_per_μm_eV": 2.5, "direct_absorption_at_589_nm_per_μm": 5.3, "efficiency_of_an_ideal_solar_cell_0.5_μm_thick_by_direct_absorption_percent": 30.2}, "ground_state": {"method": "r²SCAN+rVV10", "program": "dft", "energy_above_hull_meV_per_atom": 15, "magnetic_order": "none"}, "notes_on_the_results": {"notes": ["Every transition is moved up by 0.52 eV, which makes the least direct gap 1.33 eV, as in HSE06. That is also its band gap.", "The transition across r²SCAN+rVV10's least direct gap, at Γ, is allowed: its Kane energy 2|p|²/m is 2.95 eV, as a mean over polarisations (0.00 along a, 0.00 along b and 8.8 along c). Another strong transition lies only 0.06 eV higher, and isn't counted.", "Some polarisation reaches 1 per μm at 1.35 eV, and at 1.60 eV all of them do, a spread of 0.25 eV. By axis, it is first reached at 1.42 eV along a, 1.60 eV along b and 1.35 eV along c.", "Up to 8 eV, the mean ε₂, smoothed, has peaks of 7.8 at 2.9 eV, 7.4 at 3.7 eV and 9.9 at 5.4 eV.", "Light of 589 nm lies above the direct gap, so the index there is the real part of a complex one, which we haven't tested and which can change fast with the wavelength. The mean index rises by 0.3912 from 656 to 486 nm, for an Abbe number of 5.8, which doesn't count, since the crystal absorbs at or near those wavelengths.", "Sunlight (AM1.5G) offers 35.3 mA/cm² above the band gap of 1.33 eV, of which a film 500 nm thick on a mirror, with no reflection at its front, absorbs 32.0. With only the radiative loss of a perfect absorber with that gap, a film's efficiency would be 30.2%.", "Spin–orbit coupling, which is left out, narrows the least direct gap by 0.18 eV, and may move the onsets by as much. The absorption at 589 nm could then be much stronger."]}, "run_times": {"this_property": ["HSE06 single point with band energies (8 atoms, 75 k-points, bands at 3 k-points): 43 s on 16 vCPUs (AMD EPYC).", "r²SCAN+rVV10 single point with independent-particle optics, 2 runs (8 atoms, 147 k-points): 51 s (1 k-point for the optics, 13 empty bands) and 5.0 min (40 empty bands) on 4 vCPUs (AMD EPYC).", "Together these used 35 vCPU-minutes."]}}